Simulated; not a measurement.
{"layers_of": "CH", "formula": "CH", "series": "Only the coverage changes.", "face": "hexagonal MoSi₂(10-11)", "about": "Part of a network of reactions for the thermal atomic layer deposition of MoSi2 on itself. The slab was cut from the crystal at rev-vdW-DF2's lattice (a = 4.612, c = 6.600 Å), and is 6.8 Å thick, with its lowest 45% of atoms held and Si outermost. In rev-vdW-DF2 it had the lowest surface energy, by only 0.7%, of 24 endings of 6 low-index faces that aren't polar, each in its smallest cell, at chemical potentials midway between those of the film's equilibria with its two neighbouring solids. In rev-vdW-DF2's tests of this slab with Cl, CO and an adatom, a finer k-mesh than the energies' moved an energy of adsorption by up to 0.02 eV (1.5%), a wider cell (where the site was the same) by 0.02 eV (1.3%), and more held layers by 0.03 eV (2.0%), where the percentages are of those energies' mean size. The solid MoSi2 of a cycle's reactions is the usual form, against which this one's static energy is +0.028 eV an atom in rev-vdW-DF2. The film is taken to be this form of the crystal, though it may grow in another, or be amorphous.", "method": "Plane-wave PAW DFT in our DFT code. rev-vdW-DF2 made the structures and vibrations, from starts that learned potentials proposed, and r²SCAN+rVV10, optB88-vdW and RPBE are single points on those structures. optB88-vdW is close kin to rev-vdW-DF2, so their agreement shows little. RPBE has no dispersion, so it binds large fragments too weakly, to the slab and to each other. A star marks what is adsorbed. Energies are electronic, with no zero-point energy unless they say so. PET-MAD ran with D3 dispersion. The slab is Mo18Si42, with its lowest 27 atoms held, in a cell of 1.07 nm² by 22.5 Å, with a dipole correction. Its k-mesh is 2×2 shifted for structures and 3×3 for energies, which are extrapolated from a Gaussian smearing of 0.2 eV. Each energy had a search for lower electronic states. rev-vdW-DF2's also tested for a magnet, and the other methods have spin only where it found one. Each layer is the lowest that was found with every copy whole and touching the slab, and with no atom of the slab over about 1.8 Å from its site. It has to repeat with the cell, so an order that doesn't fit is missed. Copies may not come within bonding distance, of about 1.25 single bonds, except by metal, Si or B atoms, or as bare P. Nothing here tests a layer against breaking up, or against a compound of the film.", "known_errors": ["Against 9 binding energies of H, O and small molecules on Ru, Rh and Ir, derived from measurements, the mean absolute error was 0.33 eV (29% of the mean size) in rev-vdW-DF2, 0.49 (43%) in r²SCAN+rVV10, 0.33 (29%) in optB88-vdW and 0.29 (25%) in RPBE. In rev-vdW-DF2, all of them were too strong. RPBE's error is mostly that of NH₃ and two alkanes, which it binds too weakly or not at all. In rev-vdW-DF2, 7 differences between them of over 0.2 eV (0.61 on average) were 25% off, and 100% had the right sign. So rev-vdW-DF2 missed our pass mark (0.2 eV and 25%, with differences under 50% off and 85% right in sign). Trends between faces are barely tested. No measured case had a halogen, a precursor or a large ligand, or was on Mo or a compound.", "Against the 7 densest layers seen in vacuum on Ru and Rh, the mean absolute error was 0.10 of a layer (17% of the mean size) in rev-vdW-DF2, 0.14 (23%) in r²SCAN+rVV10, 0.10 (17%) in optB88-vdW and 0.08 (14%) in RPBE. Ours end where one more molecule binds by under 30 kT, partly at assumed temperatures, and Cl's and Br's were 56% and 31% too dense in rev-vdW-DF2, though slow sticking may limit the measured ones. Against 2 measured falls of binding with coverage on Ru, the mean absolute error was 0.18 eV (41% of the mean size) in rev-vdW-DF2, 0.15 (34%) in r²SCAN+rVV10, 0.18 (40%) in optB88-vdW and 0.07 (16%) in RPBE. So rev-vdW-DF2 met our pass mark (20% in the layers, and 0.2 eV and 50% in the falls). No measured case was of a large ligand, or on Mo or a compound.", "For 42 random fragments and faces, a search twice as long from another seed differed by 0.010 eV a copy on average over 216 counts (4% of their mean change with coverage), and 0.24 at worst, where no atom of the slab had moved by over 0.8 Å. Where one had, it was 0.037 eV a copy on average over 69 counts (11% of their mean change with coverage), and 0.23 at worst.", "In 54 random cases with no spin in the narrower cells, VASP's r²SCAN+rVV10 gave the changes in a copy's mean energy with coverage within 0.011 eV of this program's on average (2.4% of their mean size), and 0.05 eV at worst."], "search": "At each count the learned potential PET-MAD began 80 to 112 relaxations, of ordered and random arrangements and of changes to the lowest. Another learned potential also ranked the lowest, with short anneals. DFT relaxed up to 4 of each count, and a lower one may exist.", "reaction": "CH4(g) → CH* + 1.5 H2(g)", "how_to_read": "A further copy's energy is the mean for those added since the row before. Structures have z from the clean slab's highest atom. Distances between copies leave out H. Only the last listed copy vibrates, with everything else still, and it needn't be a typical one.", "clean_face_in_rev-vdW-DF2": {"sides_Å": [[10.36, 0.0], [-1.12, 10.3]], "repeats_of_its_smallest_cell": 3, "work_function_eV": 5.07, "highest_atoms_Å": "Si 7.35 4.27 -2.24; Si 4.27 0.84 -2.24; Si 0.07 7.71 -2.24; Mo 5.42 5.99 -2.35; Mo 2.34 2.56 -2.35; Mo 8.50 9.43 -2.35; Mo 9.78 3.63 -1.65; Mo 6.70 0.19 -1.65; Mo 2.50 7.06 -1.65; Mo 5.26 3.06 -1.21; Mo 1.06 9.92 -1.21; Mo 8.34 6.49 -1.21; Si 0.32 1.28 -1.00; Si 6.47 8.15 -1.00; Si 3.40 4.71 -1.00; Si 7.66 2.41 -0.60; Si 3.46 9.27 -0.60; Si 0.38 5.84 -0.60; Si 1.50 3.45 0.00; Si 8.78 0.02 0.00; Si 4.57 6.89 0.00; Si 6.31 5.17 0.00; Si 3.23 1.74 0.00; Si 9.38 8.61 0.00"}, "layers": [{"copies": 1, "per_nm²": 0.9, "each_further_copy_eV": {"rev-vdW-DF2": 0.97, "r²SCAN+rVV10": 0.98, "optB88-vdW": 1.01, "RPBE": 1.36, "range": "0.39 eV, 36% of their mean size (0.04 eV without RPBE)", "signs": "agree"}, "in_rev-vdW-DF2": {"copies_by_their_bonds": {"C to 1 Mo and 3 Si": 1}, "bonds_to_the_slab_Å": {"C–Mo": "2.54", "C–Si": "1.92 to 2.06"}, "mean_bader_charge_e": -1.75, "work_function_eV": 4.93, "largest_move_of_a_slab_atom_Å": 0.17, "the_last_copy's_wavenumbers_cm-1": "308 483 556 826 876 3031", "structure_Å": "C 2.06 5.39 0.18; H 2.35 5.70 1.19"}}, {"copies": 4, "per_nm²": 3.7, "each_further_copy_eV": {"rev-vdW-DF2": 1.04, "r²SCAN+rVV10": 1.09, "optB88-vdW": 1.03, "RPBE": 1.46, "range": "0.43 eV, 37% of their mean size (0.06 eV without RPBE)", "signs": "agree"}, "mean_of_all_copies_eV": {"rev-vdW-DF2": 1.02, "r²SCAN+rVV10": 1.06, "optB88-vdW": 1.02, "RPBE": 1.44}, "in_rev-vdW-DF2": {"copies_by_their_bonds": {"C to 1 Mo and 3 Si": 2, "C to 1 Mo and 2 Si": 2}, "bonds_to_the_slab_Å": {"C–Mo": "2.25 to 2.55", "C–Si": "1.85 to 2.06"}, "to_the_nearest_other_copy_Å": "2.87 to 4.67", "mean_bader_charge_e": -1.71, "work_function_eV": 4.49, "largest_move_of_a_slab_atom_Å": 0.66, "the_last_copy_is_bonded": "C to 1 Mo and 3 Si", "the_last_copy's_wavenumbers_cm-1": "316 474 559 844 876 3045", "structure_Å": "C 9.36 1.94 0.14; H 9.67 2.26 1.14; C 0.28 4.50 0.22; H -0.31 4.36 1.13; C 9.46 7.18 0.63; H 9.06 6.86 1.60; C 5.08 8.80 0.19; H 5.38 9.10 1.20"}}, {"copies": 6, "per_nm²": 5.6, "each_further_copy_eV": {"rev-vdW-DF2": 1.26, "r²SCAN+rVV10": 1.41, "optB88-vdW": 1.18, "RPBE": 1.67, "range": "0.49 eV, 36% of their mean size (0.23 eV without RPBE)", "signs": "agree"}, "mean_of_all_copies_eV": {"rev-vdW-DF2": 1.1, "r²SCAN+rVV10": 1.18, "optB88-vdW": 1.07, "RPBE": 1.52}, "in_rev-vdW-DF2": {"copies_by_their_bonds": {"C to 1 Mo and 2 Si": 5, "C to 1 Mo and 3 Si": 1}, "bonds_to_the_slab_Å": {"C–Mo": "2.26 to 2.51", "C–Si": "1.81 to 2.01"}, "to_the_nearest_other_copy_Å": "2.90 to 3.30", "mean_bader_charge_e": -1.71, "work_function_eV": 4.37, "largest_move_of_a_slab_atom_Å": 0.65, "the_last_copy_is_bonded": "C to 1 Mo and 2 Si", "the_last_copy's_wavenumbers_cm-1": "295 510 723 750 929 3015", "structure_Å": "C 2.22 10.43 0.62; H 1.82 10.10 1.59; C 9.49 7.17 0.66; H 9.10 6.87 1.63; C 9.40 1.87 0.17; H 9.71 2.19 1.17; C 6.53 3.42 0.63; H 6.10 3.07 1.58; C 0.26 4.49 0.28; H -0.37 4.35 1.16; C 3.46 7.78 0.38; H 2.89 7.70 1.32"}}, {"copies": 8, "per_nm²": 7.5, "mean_of_all_copies_eV": {"rev-vdW-DF2": 1.15, "r²SCAN+rVV10": 1.2, "optB88-vdW": 1.14, "RPBE": 1.54}, "in_rev-vdW-DF2": {"copies_by_their_bonds": {"C to 1 Mo and 2 Si": 3, "C to 1 Mo and 3 Si": 2, "C to 3 Si": 2, "C to 2 Mo and 2 Si": 1}, "bonds_to_the_slab_Å": {"C–Mo": "2.19 to 2.45", "C–Si": "1.82 to 2.02"}, "to_the_nearest_other_copy_Å": "2.73 to 3.37", "mean_bader_charge_e": -1.77, "work_function_eV": 3.99, "largest_move_of_a_slab_atom_Å": 1.43, "the_last_copy_is_bonded": "C to 3 Si", "the_last_copy's_wavenumbers_cm-1": "408 502 590 771 885 2957", "structure_Å": "C 5.25 8.86 0.16; H 5.55 9.09 1.19; C 9.40 7.49 0.80; H 9.04 7.14 1.77; C 9.46 2.07 0.06; H 9.79 2.41 1.05; C 4.98 5.83 1.19; H 4.93 5.96 2.27; C 2.34 10.49 0.65; H 1.93 10.16 1.61; C 6.62 3.45 0.62; H 6.26 3.10 1.60; C -0.35 4.98 -0.11; H -0.68 4.64 0.88; C 2.48 3.59 0.86; H 2.08 3.74 1.87"}}, {"copies": 10, "per_nm²": 9.4, "mean_of_all_copies_eV": {"rev-vdW-DF2": 1.26, "r²SCAN+rVV10": 1.31, "optB88-vdW": 1.25, "RPBE": 1.67}, "in_rev-vdW-DF2": {"copies_by_their_bonds": {"C to 3 Si": 3, "C to 2 Mo and 2 Si": 3, "C to 1 Mo and 2 Si": 3, "C to 1 Mo and 3 Si": 1}, "bonds_to_the_slab_Å": {"C–Mo": "2.21 to 2.48", "C–Si": "1.78 to 2.06"}, "to_the_nearest_other_copy_Å": "2.67 to 3.41", "mean_bader_charge_e": -1.76, "work_function_eV": 3.71, "largest_move_of_a_slab_atom_Å": 1.45, "the_last_copy_is_bonded": "C to 2 Mo and 2 Si", "the_last_copy's_wavenumbers_cm-1": "441 517 657 917 1000 2972", "structure_Å": "C 7.50 9.47 1.12; H 7.34 9.36 2.19; C 6.78 1.54 -0.01; H 6.28 1.42 0.96; C 5.50 7.21 0.99; H 5.39 7.56 2.02; C 2.43 11.06 0.71; H 2.22 10.79 1.76; C 9.63 2.11 0.15; H 10.08 2.32 1.14; C 0.26 8.65 0.76; H 0.60 8.93 1.76; C 6.50 4.09 0.74; H 6.03 3.73 1.67; C -0.67 5.33 0.11; H -0.96 5.04 1.13; C 2.49 4.00 0.66; H 2.77 4.45 1.63; C 2.81 8.39 -0.03; H 2.49 8.20 1.00"}}, {"copies": 12, "per_nm²": 11.2, "mean_of_all_copies_eV": {"rev-vdW-DF2": 1.42, "r²SCAN+rVV10": 1.49, "optB88-vdW": 1.43, "RPBE": 1.86}, "in_rev-vdW-DF2": {"copies_by_their_bonds": {"C to 1 Mo and 2 Si": 5, "C to 1 Mo and 3 Si": 4, "C to 2 Si": 1, "C to 2 Mo and 2 Si": 1, "C to 2 Mo and 1 Si": 1}, "bonds_to_the_slab_Å": {"C–Mo": "2.09 to 2.65", "C–Si": "1.76 to 2.04"}, "to_the_nearest_other_copy_Å": "2.68 to 3.02", "mean_bader_charge_e": -1.73, "work_function_eV": 3.97, "largest_move_of_a_slab_atom_Å": 0.78, "the_last_copy_is_bonded": "C to 1 Mo and 3 Si", "the_last_copy's_wavenumbers_cm-1": "483 588 652 904 950 3053", "structure_Å": "C 3.56 7.75 0.33; H 2.94 7.69 1.23; C 9.54 1.94 0.09; H 9.95 2.23 1.07; C 2.10 2.72 1.37; H 1.89 2.62 2.43; C 9.74 9.91 0.90; H 10.16 10.36 1.80; C 4.82 4.65 0.52; H 4.50 4.26 1.50; C 6.75 6.85 0.46; H 7.14 7.10 1.46; C -0.56 6.66 0.69; H -0.98 6.36 1.65; C 8.32 4.37 0.13; H 8.81 4.49 1.11; C 6.43 9.71 0.35; H 5.85 9.66 1.28; C 2.38 10.38 0.62; H 1.99 9.99 1.58; C 6.27 1.74 0.05; H 6.03 1.50 1.10; C 2.18 5.46 0.09; H 2.42 5.72 1.12"}}, {"copies": 13, "per_nm²": 12.2, "mean_of_all_copies_eV": {"rev-vdW-DF2": 1.45, "r²SCAN+rVV10": 1.54, "optB88-vdW": 1.43, "RPBE": 1.9}, "in_rev-vdW-DF2": {"copies_by_their_bonds": {"C to 1 Mo and 2 Si": 4, "C to 1 Mo and 3 Si": 3, "C to 2 Mo and 2 Si": 3, "C to 3 Si": 2, "C to 2 Si": 1}, "bonds_to_the_slab_Å": {"C–Mo": "2.08 to 2.50", "C–Si": "1.79 to 2.20"}, "to_the_nearest_other_copy_Å": "2.65 to 2.98", "mean_bader_charge_e": -1.76, "work_function_eV": 4.12, "largest_move_of_a_slab_atom_Å": 1.13, "the_last_copy_is_bonded": "C to 3 Si", "the_last_copy's_wavenumbers_cm-1": "499 609 645 793 885 2983", "structure_Å": "C 2.36 5.55 0.00; H 2.34 5.90 1.06; C 3.59 0.52 0.79; H 3.24 0.19 1.77; C 9.55 2.17 0.05; H 9.62 2.49 1.11; C 9.94 5.08 -0.07; H 9.56 4.76 0.91; C 4.87 6.18 1.11; H 4.51 6.20 2.15; C 6.68 3.95 0.79; H 6.30 3.44 1.69; C 6.81 1.42 -0.12; H 6.48 1.21 0.91; C 7.91 9.88 1.42; H 7.33 9.93 2.35; C 2.72 8.30 -0.15; H 2.40 8.06 0.88; C 8.08 6.73 1.29; H 8.83 6.12 1.80; C 0.20 8.37 0.70; H 0.71 8.64 1.64; C 5.42 9.00 0.02; H 5.91 9.20 0.99; C 1.77 2.76 1.03; H 1.57 2.71 2.11"}}, {"copies": 14, "per_nm²": 13.1, "mean_of_all_copies_eV": {"rev-vdW-DF2": 1.51, "r²SCAN+rVV10": 1.59, "optB88-vdW": 1.5, "RPBE": 1.97}, "in_rev-vdW-DF2": {"copies_by_their_bonds": {"C to 1 Mo and 3 Si": 4, "C to 1 Mo and 2 Si": 4, "C to 3 Si": 3, "C to 2 Mo and 2 Si": 3}, "bonds_to_the_slab_Å": {"C–Mo": "2.13 to 2.58", "C–Si": "1.77 to 2.16"}, "to_the_nearest_other_copy_Å": "2.61 to 2.92", "mean_bader_charge_e": -1.79, "work_function_eV": 3.71, "largest_move_of_a_slab_atom_Å": 1.49, "the_last_copy_is_bonded": "C to 1 Mo and 2 Si", "the_last_copy's_wavenumbers_cm-1": "376 622 733 739 938 2983", "structure_Å": "C 8.41 10.19 1.21; H 8.14 10.19 2.27; C 2.08 5.48 0.14; H 2.20 5.78 1.20; C 7.55 7.32 0.55; H 7.51 7.43 1.65; C 9.78 5.06 -0.10; H 9.46 4.86 0.94; C 1.44 2.53 1.23; H 1.48 2.73 2.31; C 4.77 6.25 1.14; H 4.53 6.25 2.22; C 9.55 2.22 -0.17; H 9.54 2.57 0.89; C 5.35 9.17 0.11; H 5.82 9.37 1.08; C 6.87 4.13 0.79; H 6.55 3.71 1.75; C 6.82 1.54 -0.04; H 6.45 1.34 0.99; C 4.23 3.42 0.62; H 4.63 3.50 1.64; C 2.71 8.29 -0.14; H 2.40 8.03 0.88; C 3.47 0.46 0.82; H 3.21 0.09 1.82; C 0.23 8.23 0.68; H 0.55 8.47 1.70"}}], "denser_layers": "With 15 copies PET-MAD's relaxations left no such layer: two copies came within bonding distance (32 starts). DFT didn't try that count. So the last row is where the search ended, and a real layer may saturate before or after it.", "unevenness": "In rev-vdW-DF2 these counts lie above patches of a thinner and a denser layer: 12 (0.32 eV a cell). Either the copies gather into islands, or the denser layer rebuilds the face, or the cell or the search missed a lower arrangement.", "lower_structures": ["In rev-vdW-DF2, with 12 in the cell, a start in which one of the slab's atoms left its site ended 0.57 eV a cell lower, so that layer is at best metastable."], "whether_the_methods_agree_on_further_copies": {"margin_eV": 0.05, "on_each_member's_sign": {"agree": 3, "disagree": 0}, "on_each_pair's_order": {"agree": 2, "disagree": 0, "too_close_to_tell": 1}}, "doubts": ["Some of these results are doubtful; see the notes after them."], "notes_on_the_results": {"doubts": ["With 8, 10, 13, 14 in the cell, atoms of the slab move by up to 1.5 Å, which the listed structures don't show. So those energies include a lifting of atoms or a rebuilding of the face, which wasn't searched for itself. They can lie several eV a cell above the lowest, so no further copy's energy is listed between such a row and the next."]}, "run_times": ["a search for a fragment's layers with the learned potential PET-MAD (92 atoms): 2,026 s on 16 vCPUs (AMD EPYC).", "anneals by molecular dynamics, and relaxations with a learned potential, and not DFT, 8 runs (62 to 88 atoms): 75 to 139 s each on one shared H100.", "relaxations with a learned potential, and not DFT, 8 runs (62 to 88 atoms): 1 to 2 s each on one shared H100.", "rev-vdW-DF2 relaxation of a slab in our DFT code, 33 runs (60 to 88 atoms): 35 to 291 s each on 16 vCPUs (AMD EPYC, Intel Xeon).", "rev-vdW-DF2 single point on a slab in our DFT code, with a search for lower electronic states, 10 runs (60 to 88 atoms): 17 to 299 s each on 16 vCPUs (AMD EPYC, Intel Xeon).", "r²SCAN+rVV10 single point on a slab in our DFT code, with a search for lower electronic states, 9 runs (60 to 88 atoms): 61 to 262 s each on 16 vCPUs (AMD EPYC, Intel Xeon).", "optB88-vdW single point on a slab in our DFT code, with a search for lower electronic states, 9 runs (60 to 88 atoms): 18 to 101 s each on 16 vCPUs (AMD EPYC, Intel Xeon).", "RPBE single point on a slab in our DFT code, with a search for lower electronic states, 9 runs (60 to 88 atoms): 22 to 88 s each on 16 vCPUs (AMD EPYC, Intel Xeon).", "rev-vdW-DF2 force constants of an adsorbate by finite differences in our DFT code, 8 runs (62 to 88 atoms): 99 to 200 s each on 16 vCPUs (AMD EPYC, Intel Xeon)."]}